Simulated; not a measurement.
{"fragment": "SiH3N(CH3)2", "formula": "SiC2H9N", "covered_by": "CH2CHCH2*, 7 in the cell, or 6.3 a nm²", "face": "CoSi₂(111)", "about": "Part of a network of reactions for the thermal atomic layer deposition of CoSi2 on itself. The slab was cut from the crystal at rev-vdW-DF2's lattice (a = 5.349 Å), and is 10.7 Å thick, with its lowest 50% of atoms held and Si outermost. In rev-vdW-DF2 it had the lowest surface energy of 18 endings of 9 low-index faces that aren't polar, each in its smallest cell, at chemical potentials midway between those of the film's equilibria with its two neighbouring solids. In rev-vdW-DF2's tests of this slab with Cl, CO and an adatom, a finer k-mesh than the energies' moved an energy of adsorption by up to 0.02 eV (1.6%), a wider cell (where the site was the same) by 0.01 eV (1.2%), and more held layers by 0.09 eV (7.5%), where the percentages are of those energies' mean size.", "method": "Plane-wave PAW DFT in our DFT code. rev-vdW-DF2 made the structures and vibrations, from starts that learned potentials proposed, and r²SCAN+rVV10, optB88-vdW and RPBE are single points on those structures. optB88-vdW is close kin to rev-vdW-DF2, so their agreement shows little. RPBE has no dispersion, so it binds large fragments too weakly, to the slab and to each other. A star marks what is adsorbed. Energies are electronic, with no zero-point energy unless they say so. PET-MAD ran with D3 dispersion. The slab is Co36Si72, with its lowest 54 atoms held, in a cell of 1.12 nm² by 32.5 Å, with a dipole correction. Its k-mesh is 2×2 shifted for structures and 3×3 shifted for energies, which are extrapolated from a Gaussian smearing of 0.2 eV. Each energy had a search for lower electronic states. rev-vdW-DF2's also tested for a magnet, and the other methods have spin only where it found one. In a bond or a structure the slab's atoms are marked (s) and the layer's (l), and z is from the slab's highest atom under the layer alone. Atoms count as bonded within 1.22 times the sum of their covalent radii plus 0.1 Å, and hollows of different stacking aren't told apart. Wavenumbers are with the slab held still, so by the reduced mass the stretch of a bond to one of its atoms is too low, by up to about half where that atom is much the lighter. The layer is held still too, so the stretch of a heavy atom's bond to one of its light atoms can be several times too low. The layer's copies are spectators, and whatever the equation names is added to them. Every structure has that same count, which stay whole on the slab but are arranged anew, and its energy is taken against the layer alone, as its own search arranged it, which needn't be the lowest way. What is added can squeeze the spectators into the rest of a small cell, which can cost more than on a wide face at this coverage. Only a metal atom that is added, bare or in a complex, may bond to spectators, and not if one of its ligands is their like. Any other bond to one counts as another species, and so as another step. Whether such a layer would form, or last at a process's temperature, isn't tested here.", "the_layer_alone_in_rev-vdW-DF2": {"copies_by_their_bonds": {"C to 1 Si": 5, "C to 1 Co; C to 1 Si (×2)": 2}, "it_rebuilds_the_face": "It moves atoms of the slab by up to about 0.9 Å."}, "known_errors": ["Against 9 binding energies of H, O and small molecules on Ru, Rh and Ir, derived from measurements, the mean absolute error was 0.33 eV (29% of the mean size) in rev-vdW-DF2, 0.49 (43%) in r²SCAN+rVV10, 0.33 (29%) in optB88-vdW and 0.29 (25%) in RPBE. In rev-vdW-DF2, all of them were too strong. RPBE's error is mostly that of NH₃ and two alkanes, which it binds too weakly or not at all. In rev-vdW-DF2, 7 differences between them of over 0.2 eV (0.61 on average) were 25% off, and 100% had the right sign. So rev-vdW-DF2 missed our pass mark (0.2 eV and 25%, with differences under 50% off and 85% right in sign). Trends between faces are barely tested. No measured case had a halogen, a precursor or a large ligand, or was on Mo or a compound.", "That check is of clean faces. Among spectators only two values were checked, water's binding among O on Ru and CO's barrier to burning among O on Rh (with 0.44 of a layer, against the measured 0.5), and the mean absolute error was 0.18 eV (20% of the mean size) in rev-vdW-DF2, 0.33 (37%) in r²SCAN+rVV10, 0.18 (21%) in optB88-vdW and 0.27 (30%) in RPBE. These are too few for a pass.", "A lower arrangement may exist. A fragment that is no step's reactant has seldom had such a start.", "Of 161 random states and tops on covered faces, a search twice as long from another seed found one lower by over 0.1 eV for 29 (18%), by 1.12 eV at most, and only a higher one for 25. It found one for 1 of the 2 that had none.", "In 14 random cases with no spin in the narrower cells, VASP's r²SCAN+rVV10 gave the saddles' heights over their two ends within 0.008 eV of this program's on average (1.0% of their mean size), and 0.04 eV at worst."], "search": "The learned potential PET-MAD relaxed 112 starts, and then 64 changes to the lowest. The starts brought the free molecule down onto the layer or into a hole in it, or took its poses from the clean face, so a lower form may lie behind a barrier. Some were set aside, as two spectators came within bonding distance (19 starts); a spectator broke up (9 starts); a spectator rose out of contact with the slab (4 starts); one of the slab's atoms left its site (1 start). Another learned potential relaxed the lowest again. DFT relaxed 5 of the proposed structures.", "reaction": "SiH3N(CH3)2(g) → SiH3N(CH3)2*", "its_energy_eV": {"covered": {"rev-vdW-DF2": -0.4, "r²SCAN+rVV10": -0.4, "optB88-vdW": -0.57, "RPBE": 0.21, "range": "0.78 eV, 197% of their mean size (0.17 eV without RPBE)", "signs": "differ, but only by RPBE's"}, "clean": {"rev-vdW-DF2": -1.0, "r²SCAN+rVV10": -1.15, "optB88-vdW": -1.03, "RPBE": 0.07}}, "rise_from_the_clean_face_eV": {"rev-vdW-DF2": 0.6, "r²SCAN+rVV10": 0.74, "optB88-vdW": 0.47, "RPBE": 0.14, "range": "0.60 eV, 123% of their mean size (0.27 eV without RPBE)", "signs": "agree"}, "in_rev-vdW-DF2": {"bonded": "it lies clear of the slab", "bonded_on_the_clean_face": "N to 1 Si", "bonds_to_the_slab_Å": "none, and the nearest contact is 4.71 Å", "own_bonds_Å": {"C1–N5": 1.46, "N5–C6": 1.45, "N5–Si10": 1.73, "Si10–H11": 1.51, "Si10–H12": 1.49, "Si10–H13": 1.49}, "bader_charge_e": 0.0, "bader_charges_e": {"C1": 0.34, "N5": -1.44, "C6": 0.35, "Si10": 2.76}, "work_function_eV": {"the_layer_alone": 4.17, "with_it": 4.09}, "wavenumbers_cm-1": "25 42 55 56 68 95 152 168 238 273 276 360 654 665 695 883 936 942 989 1057 1089 1134 1171 1269 1400 1423 1425 1433 1453 1474 2073 2160 2171 2846 2863 2913 2919 3003 3009", "to_the_nearest_spectators_Å": ["H12–H(l) 2.25", "H3–H(l) 2.52", "N5–H(l) 2.57"], "structure_Å": "C1 0.00 0.00 5.26; H2 -0.98 -0.24 5.72; H3 0.07 -0.54 4.30; H4 0.01 1.08 5.03; N5 1.12 -0.34 6.12; C6 1.10 0.38 7.39; H7 1.09 1.47 7.21; H8 0.20 0.14 8.00; H9 1.99 0.14 7.98; Si10 1.87 -1.89 6.01; H11 1.07 -3.03 6.58; H12 2.11 -2.19 4.57; H13 3.16 -1.82 6.77; H(l) 1.17 -2.07 2.53; H(l) -1.82 -2.21 4.38; H(l) 2.46 1.57 5.03"}, "notes": ["SiH3N(CH3)2* is bound differently on the clean face (N to 1 Si), so the two faces' values are of unlike states."], "notes_on_the_results": {"doubts": ["SiH3N(CH3)2*, with the layer, moves an atom of the slab by about 0.92 Å, so it doesn't simply lie on the face as that was cut."]}, "run_times": ["a search for a fragment's layers with the learned potential PET-MAD (196 atoms): 9,457 s on 16 vCPUs (AMD EPYC).", "anneals by molecular dynamics, and relaxations with a learned potential, and not DFT (164 atoms): 122 s on one shared H100.", "relaxations with a learned potential, and not DFT, 2 runs (164 to 177 atoms): 2 s each on one shared H100.", "rev-vdW-DF2 relaxation of a slab in our DFT code, 10 runs (164 to 177 atoms): 135 to 463 s each on 16 vCPUs (AMD EPYC, Intel Xeon).", "rev-vdW-DF2 single point on a slab in our DFT code, with a search for lower electronic states, 4 runs (164 to 177 atoms): 71 to 596 s each on 16 vCPUs (AMD EPYC, Intel Xeon).", "a search for a fragment's poses with the learned potential PET-MAD (121 atoms): 1,353 s on 16 vCPUs (AMD EPYC).", "a search for a fragment's poses among spectators with the learned potential PET-MAD (177 atoms): 3,373 s on 16 vCPUs (Intel Xeon).", "r²SCAN+rVV10 single point on a slab in our DFT code, with a search for lower electronic states, 2 runs (164 to 177 atoms): 258 to 331 s each on 16 vCPUs (AMD EPYC).", "optB88-vdW single point on a slab in our DFT code, with a search for lower electronic states, 2 runs (164 to 177 atoms): 106 to 139 s each on 16 vCPUs (AMD EPYC).", "RPBE single point on a slab in our DFT code, with a search for lower electronic states, 2 runs (164 to 177 atoms): 65 to 313 s each on 16 vCPUs (AMD EPYC, Intel Xeon).", "rev-vdW-DF2 force constants of an adsorbate by finite differences in our DFT code, 3 runs (177 atoms): 562 to 827 s each on 16 vCPUs (AMD EPYC)."]}